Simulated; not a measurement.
{"formula": "Tc2O5", "space_group": "C2/c", "property": "Bader charges", "method": {"name": "r²SCAN, with Bader's analysis of the density", "program": "our DFT code", "known_error": "In our tests on over 100 crystals, our DFT code's and VASP's mean charges of an element differed by 0.01 e in the median, and by about 0.3 e at most, in perchlorates, where our DFT code's match a calculation with all the electrons."}, "notes": ["Sites are numbered by element in the order of the structure's list, and are given only where an element's atoms differ by 0.05 e or more.", "A Bader charge is not an oxidation state: in a salt it's usually smaller, and in an alloy it also counts how the atoms share the space.", "Our own script averages the atoms' charges, and gives any maximum of the density on a bond between two like atoms of a non-metal or metalloid to those atoms.", "Electrons between the atoms, as in an electride, count as an atom's unless the density has a maximum there.", "The remaining notes are on the crystal's structure and ground state.", "Without a U, r²SCAN can turn an insulating oxide or halide with moments into a metal.", "r²SCAN can give a metal moments that are too large, or that the real one lacks, and can choose the wrong order."], "structure": {"cell": {"a": 12.425, "b": 4.73, "c": 5.36, "beta": 102.23}, "sites": [["Tc", "8f", 0.1416, 0.2462, 0.2842], ["O", "4e", 0, 0.3919, 0.25], ["O", "8f", 0.1085, 0.0536, 0.9824], ["O", "8f", 0.2029, 0.4269, 0.6347]], "relaxed_in": "r²SCAN", "starting_structure": "a calculated one from the Alexandria database"}, "values": {"mean_charges_e": {"Tc": 2.35, "O": -0.94}, "charges_of_unlike_sites_e": {"O1": -0.87, "O2": -0.86, "O3": -1.06}, "mean_basin_volumes_Å3": {"Tc": 9.7, "O": 11.5}}, "ground_state": {"method": "r²SCAN", "program": "our DFT code", "energy_above_hull_meV_per_atom": 18, "magnetic_order": "antiferromagnetic"}, "run_times": {"this_property": ["Our DFT code, r²SCAN single point with Bader charges (14 atoms, 672 k-points, spin-polarised): 2.2 min on 16 vCPUs (Intel Xeon)."]}}